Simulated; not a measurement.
{"formula": "NaLi2PbF8", "space_group": "P2/m", "property": "effective masses", "method": {"name": "r²SCAN without spin–orbit coupling or phonons, as the bare bands' conductivity masses, averaged over each edge's carriers at 300 K", "program": "The DFT code and BoltzTraP2 26.3.1"}, "notes": ["A carrier's mass is the harmonic mean over directions.", "The distance to the next band is the least at one k-point, among the states within 0.1 eV of the edge.", "A density-of-states mass is that of one band with both spins which would hold as many carriers.", "The moments are held in their order, which a real crystal may have lost at 300 K. Another order, even of nearly the same energy, can halve or double a heavy mass.", "Values are capped at 50 mₑ. A heavier mass is only rough, and the interpolation's noise can make it far too light.", "Coordinates of k are in the reciprocal axes of the conventional cell.", "The remaining notes are on the crystal's structure and ground state.", "Where the moments lie on non-metals, the gap in r²SCAN can be far narrower than a hybrid functional's.", "r²SCAN can choose the wrong magnetic order, or give one to a crystal that really has none."], "caution": "Some of these results are doubtful; see the notes after them.", "structure": {"cell": {"a": 4.438, "b": 6.749, "c": 4.92, "beta": 92.92}, "sites": [["Na", "1a", 0, 0, 0], ["Li", "2l", 0.5, 0.2578, 0.5], ["Pb", "1b", 0, 0.5, 0], ["F", "2m", 0.2126, 0, 0.5865], ["F", "2n", 0.2668, 0.5, 0.664], ["F", "4o", 0.2538, 0.2684, 0.1685]], "relaxed_in": "r²SCAN", "starting_structure": "a calculated one from the Alexandria database"}, "values": {"electron_mass_mₑ": 4.2, "electron_masses_by_direction_mₑ": {"along a": 1.4, "along b": "over 50", "normal to the ab plane": "over 50"}, "electron_density_of_states_mass_mₑ": 8.0, "effective_density_of_conduction_states_at_300_K_per_cm3": 5.7e+20, "conduction_bottom_at": "zone-boundary point k = (0.5, 0, 0)", "distance_to_the_next_conduction_band_of_its_spin_eV": 2.26, "distance_to_the_conduction_bottom_of_the_other_spin_eV": 1.88, "hole_mass_mₑ": 5.3, "hole_masses_by_direction_mₑ": {"at 3° from a": 2.2, "at 3° from the normal to the ab plane": 14, "along b": 24}, "hole_density_of_states_mass_mₑ": 3.9, "effective_density_of_valence_states_at_300_K_per_cm3": 1.9e+20, "valence_top_at": "zone-boundary point k = (0.5, 0.5, −0.5)", "distance_to_the_next_valence_band_of_its_spin_eV": 0.14, "distance_to_the_valence_top_of_the_other_spin_eV": 0.36}, "ground_state": {"method": "r²SCAN", "program": "dft", "energy_above_hull_meV_per_atom": 66, "magnetic_order": "ferromagnetic", "kind_of_order_is_decided_in_this_method": false}, "notes_on_the_results": {"notes": ["Electrons, whose edge lies at the zone-boundary point k = (0.5, 0, 0): 1.42 mₑ along a, 230 along b and 1200 normal to the ab plane, with a harmonic mean of 4.22. Their density-of-states mass, that of one band with both spins which would hold as many carriers as all their valleys do, is 8.00 mₑ. At the edge's own wavevector, the next band of its spin lies 2.50 eV higher. Among the states within 0.1 eV of the edge, that vertical distance falls to about 2.26 eV. The other spin's edge lies about 1.88 eV higher.", "The gap of these bands, 1.93 eV, is well under HSE06's, 3.62, so their edges may be other states than the real ones, or have other shapes.", "The remaining notes are on the crystal's structure and ground state.", "Started from a learned potential's guess instead, DFT relaxes the crystal into another form, with space group P2/m and 12.69 Å³ per atom, which is 15 meV per atom lower, and which the energy above the hull doesn't count.", "The magnetic order is undecided, since the lowest states are too close to rank with confidence."], "on_the_method": {"known_error": "We have no test on magnets or on bands as narrow as its electrons' and holes', whose masses depend strongly on the functional, and whose real carriers often hop as small polarons."}}, "run_times": {"this_property": ["r²SCAN single point with band energies, 5 runs (12 atoms, 288 k-points, spin-polarised): from 15 s (bands at 261 k-points) to 25 s (bands at 108 k-points) on 16 vCPUs (Intel Xeon), summing to 99 s.", "BoltzTraP2, band interpolation and Boltzmann transport (12 atoms, 8 bands, 617 irreducible k-points): 10 s on 4 vCPUs (Intel Xeon).", "Together these used 27 vCPU-minutes."]}}